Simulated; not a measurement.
{"formula": "ScNbIr2Sb2", "space_group": "Pmn2_1", "property": "spin–orbit splittings at the band edges", "method": {"name": "r²SCAN with spin–orbit coupling", "program": "dft", "known_error": "In our tests on 11 semiconductors with no atom heavier than tellurium, r²SCAN's split-off energies were typically 5% under the measured ones (in Carrier and Wei, arXiv:cond-mat/0403409), while its gaps are usually too narrow, and its spin splittings have had only one test against measurement (Sakano et al., arXiv:1205.3005)."}, "notes": ["The bands, and so the gap, were made self-consistent with spin–orbit coupling, with no atom moved.", "Coordinates of k are in the reciprocal axes of the conventional cell."], "caution": "The crystal's structure or ground state is in some doubt; see the notes after the results.", "values": {"r²SCAN_gap_without_the_coupling_eV": 0.62, "r²SCAN_gap_with_the_coupling_eV": 0.54, "valence_top_at": "Γ", "conduction_bottom_at": "near k = (0.44, 0, 0)", "valence_spin_splitting_meV": 0, "valence_spin_splitting_coefficient_α_eV_Å": "under 0.05", "conduction_spin_splitting_meV": 32}, "structure": {"cell": {"a": 4.424, "b": 8.835, "c": 6.245}, "sites": [["Sc", "2a", 0, 0.1246, 0], ["Nb", "2a", 0, 0.6238, 0.0133], ["Ir", "2a", 0, 0.3851, 0.2717], ["Ir", "2a", 0, 0.8622, 0.2421], ["Sb", "2a", 0, 0.1197, 0.4971], ["Sb", "2a", 0, 0.6308, 0.5179]], "relaxed_in": "r²SCAN", "starting_structure": "a calculated one from the Open Quantum Materials Database"}, "ground_state": {"method": "r²SCAN", "program": "dft", "energy_above_hull_meV_per_atom": 0, "magnetic_order": "none"}, "notes_on_the_results": {"notes": ["Without the coupling, neither edge is a threefold level that lies clear of the other bands, so no split-off energy is given.", "Spins at the valence edge: the band's two branches lie within 1 meV of each other. Near Γ they have no splitting that is linear in k, or one with a coefficient under 0.05 eV Å. The fit gives about 0.032, which is too small to be resolved here.", "Spins at the conduction edge: the band's two branches lie 32 meV apart. The edge lies 0.089 Å⁻¹ from the zone-boundary point k = (0.5, 0, 0), where time reversal makes them meet, and 45 meV lower than the band there. That is more than the splitting, so the edge has been moved by something else, and no linear coefficient describes it.", "The remaining notes are on the crystal's structure and ground state.", "Without spin–orbit coupling, a narrow gap in r²SCAN of a compound of Sb, Te, Hg or Tl can be too wide as well as too narrow."]}, "run_times": {"this_property": ["r²SCAN+SOC single point with band energies (12 atoms, 72 k-points, with a search for the band edges over many further k-points): 66 s on 16 vCPUs (AMD EPYC)."]}}